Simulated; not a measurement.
{"what": "The passage of one Ir atom through monolayer 1H-MoS₂ with one S vacancy in the upper face.", "series": ["Metals through monolayer 1H-MoS₂ with one S vacancy in the upper face (the metal changes)", "Ir through monolayer 1H-MoS₂ with one S vacancy in the upper face, under biaxial tension (the strain changes)", "Ir through openings in monolayer 1H-MoS₂ (the opening changes)", "Ir through sheets with one chalcogen vacancy in the upper face (the sheet changes)"], "method": "Plane-wave PAW DFT in our DFT code, with a smooth cutoff about 570 eV, Gaussian smearing of 0.01 eV, a dipole correction and a search for lower electronic states at each minimum and top. Structures, and every value that names no other method, are from r²SCAN+rVV10 on Γ alone, at its own lattice constant. The values of HSE06+rVV10, rev-vdW-DF2, RPBE are single points at those structures, and not their own minima or saddles. HSE06's rVV10 has our DFT code's own fitted damping. RPBE has no dispersion. Each value under energies includes the change that r²SCAN+rVV10 gave on a Γ-centred 3×3 k-mesh. The periodic cell is neutral, with one guest, and the sheet free-standing, with no substrate, metal film or field. Energies are static, with no zero-point or thermal terms, and with collinear spin and no spin–orbit coupling.", "search": "The learned potential PET-MAD-S 1.6 proposed the structures: it dropped the atom on up to ten spots of each face (or of one, where they're alike) and put it at 16 random places in the sheet, all within 2.4 Å of the defect's middle, and relaxed 14 ways through, of which 3 had their minima relaxed in DFT. The minima and tops given here were then relaxed in r²SCAN+rVV10, with every atom free and the cell fixed, the tops by a climbing elastic band. The atom was also dropped into the widest channel in r²SCAN+rVV10 itself. The path is the lowest over all those hops, which may be joined through copies by symmetry. Hops that looked far lower than the highest weren't climbed. No path was tried on which the atom stays behind in place of one of the sheet's, so a lower route may exist.", "lab_check": "The barriers are unchecked, as we found no measured one for a metal's passage through a known opening. Against related measurements, mostly on supported sheets or bulk crystals, r²SCAN+rVV10 missed two of our marks. Taking a top under the free atom's energy plus 0.3 eV as passable, it gave 4 of 5 reported outcomes (3 of them inferred with DFT's help), but not the only one that was blocked, Au at bilayer silica. For K on graphene it gave a binding 46% (0.46 eV) stronger, and a height just over 7% lower, than those on graphite, against marks of 25% and 7%. It met our marks on 6 bond lengths in graphene's holes (1.2% off on average; 4 are EXAFS fits of N-doped carbon powders) and on adatoms' sites and magnetism (5 of 6 right, but not Co's site).", "known_errors": "The search can miss a lower path or minimum. A second one, with other random starts and twice the effort, moved 5 of 58 random cases' barriers by over 0.1 eV: one down by 0.4 eV (53%), and four up by 8 to 14%. Another learned potential led DFT to a barrier over 0.1 eV lower in 2 of 27 (by 4 to 5%), and to such a deeper minimum in 1 of 28 (by 7% of its binding). Cells about twice as large moved 10 barriers by 0.05 eV on average (1.5% of their mean, but 45% of the smallest), and their binding energies by up to 7%, though the cases that depend most on the k-mesh weren't among them. In 4 cases VASP, on the same structures, differed by up to 0.02 eV in the barrier (at most 8%) and up to 0.13 eV in the binding energy (29% of that one).", "definitions": "A minimum counts if the guest has pulled none of the sheet's atoms from its place and lies within 3.2 Å of the defect's axis, or else only where no other was found. A landing is the lowest such one that an atom dropped from that side relaxed into, which can lie within the sheet, or at which the proposed paths stopped at over 2.1 Å from the middle on that side, if the way from there has the same top. A barrier is the path's top over that landing, so it leaves out the energy to get away again afterwards. The binding energy is the free atom's and the empty sheet's, less that of the deepest minimum that counts, which needn't lie on the path. A height is over the sheet's middle plane, as that lies about the atom. The solid metal is fcc Ir.", "empty_sheet": {"cell": "Mo27S53", "unstrained_lattice_constant_A": 3.172, "faces_are_alike": false, "widest_straight_channel_radius_to_the_nuclei_A": 1.76, "cell_moment_muB": {"r²SCAN+rVV10": 0.0, "HSE06+rVV10": 0.0, "rev-vdW-DF2": 0.0, "RPBE": 0.0}, "highest_filled_and_lowest_empty_level_from_the_upper_vacuum_eV": {"r²SCAN+rVV10": [-6.08, -4.83], "HSE06+rVV10": [-6.37, -4.65]}, "about": "This is the lowest form that was found from starts near the plain cut. One whose atoms have hopped to other sites could be lower.", "largest_move_as_the_opening_relaxed_A": 0.1}, "free_atom_moment_muB": {"r²SCAN+rVV10": 3.0, "HSE06+rVV10": 3.0, "rev-vdW-DF2": 3.0, "RPBE": 3.0}, "energies": {"barrier_from_above_eV": {"r²SCAN+rVV10": 4.27, "HSE06+rVV10": 3.98, "rev-vdW-DF2": 4.23, "RPBE": 4.36}, "barrier_from_below_eV": {"r²SCAN+rVV10": 2.14, "HSE06+rVV10": 1.68, "rev-vdW-DF2": 2.14, "RPBE": 2.5}, "binding_energy_eV": {"r²SCAN+rVV10": 5.43, "HSE06+rVV10": 5.42, "rev-vdW-DF2": 5.62, "RPBE": 4.39}, "top_over_the_free_atom_eV": {"r²SCAN+rVV10": -1.16, "HSE06+rVV10": -1.44, "rev-vdW-DF2": -1.39, "RPBE": -0.03}, "deepest_minimum_over_the_solid_metal_eV": {"r²SCAN+rVV10": 2.15}, "top_over_the_solid_metal_eV": {"r²SCAN+rVV10": 6.43}, "deepest_minimum_over_an_adatom_on_the_perfect_sheet_eV": {"r²SCAN+rVV10": -2.23, "HSE06+rVV10": -2.39, "rev-vdW-DF2": -2.17, "RPBE": -1.95}, "top_over_an_adatom_on_the_perfect_sheet_eV": {"r²SCAN+rVV10": 2.04, "HSE06+rVV10": 1.59, "rev-vdW-DF2": 2.06, "RPBE": 2.41}}, "agreement": {"barrier_from_above": "The 4 functionals span 0.38 eV (9% of r²SCAN+rVV10's value), and agree on the sign.", "binding_energy": "The 4 functionals span 1.23 eV (23% of r²SCAN+rVV10's value), and agree on the sign.", "top_over_the_free_atom": "The 4 functionals span 1.41 eV (122% of r²SCAN+rVV10's value), and agree on the sign."}, "rates": {"about": "log₁₀ of the passages a second of an atom at the upper landing, by Arrhenius's law with an assumed, and not calculated, attempt frequency of 10¹³ per second. It leaves out getting away on the far side, and the atom's leaving by easier ways.", "at_100_C": {"r²SCAN+rVV10": -44.7, "HSE06+rVV10": -40.8, "rev-vdW-DF2": -44.1, "RPBE": -45.9, "spread_in_decades": 5.1}, "at_400_C": {"r²SCAN+rVV10": -19.0, "HSE06+rVV10": -16.8, "rev-vdW-DF2": -18.7, "RPBE": -19.6, "spread_in_decades": 2.8}}, "landing_from_above": {"height_A": 1.77, "nearest_neighbours_A": {"Mo": [2.51, 2.6, 2.6]}, "guest_hirshfeld_moment_muB": 0.79, "guest_bader_charge_e": -0.3, "largest_move_of_a_sheet_atom_A": 0.09, "cell_moment_muB": {"r²SCAN+rVV10": 1.0, "HSE06+rVV10": 1.0, "rev-vdW-DF2": 1.0, "RPBE": 1.0}, "highest_filled_and_lowest_empty_level_from_the_upper_vacuum_eV": {"r²SCAN+rVV10": [-5.65, -5.08], "HSE06+rVV10": [-6.13, -4.62]}}, "landing_from_below": {"height_A": -2.64, "nearest_neighbours_A": {"S": [2.2, 2.21, 2.28], "Mo": [2.66]}, "guest_hirshfeld_moment_muB": 0.62, "guest_bader_charge_e": 0.21, "largest_move_of_a_sheet_atom_A": 0.25, "cell_moment_muB": {"r²SCAN+rVV10": 1.0, "HSE06+rVV10": 1.0, "rev-vdW-DF2": 1.0, "RPBE": 1.0}, "highest_filled_and_lowest_empty_level_from_the_upper_vacuum_eV": {"r²SCAN+rVV10": [-5.78, -5.28], "HSE06+rVV10": [-6.06, -4.96]}}, "top_of_the_path": {"height_A": -0.65, "nearest_neighbours_A": {"S": [2.2, 2.32], "Mo": [2.37, 2.58, 2.7]}, "guest_hirshfeld_moment_muB": 0.11, "guest_bader_charge_e": -0.17, "sheet_bonds_opened": ["Mo–S from 2.37 to 4.21 Å"], "sheet_bonds_made": ["Mo–S from 4.06 to 2.65 Å", "Mo–S from 4.00 to 2.59 Å"], "largest_move_of_a_sheet_atom_A": 1.42, "cell_moment_muB": {"r²SCAN+rVV10": 1.0, "HSE06+rVV10": 1.0, "rev-vdW-DF2": 1.0, "RPBE": 1.0}, "highest_filled_and_lowest_empty_level_from_the_upper_vacuum_eV": {"r²SCAN+rVV10": [-5.45, -5.17], "HSE06+rVV10": [-5.79, -5.04]}, "energy_of_bending_the_sheet_alone_eV": 5.93}, "path": {"about": "From above to below, in r²SCAN+rVV10, without the finer mesh. Energies count from the landing from above, and the images' include the smearing's entropy.", "steps": [{"minimum_eV": 0.0, "height_A": 1.77, "nearest_neighbours_A": {"Mo": [2.51, 2.6, 2.6]}}, {"hop": "climbed", "top_eV": 4.19, "images_height_A": [1.77, 1.41, 0.86, 0.7, 0.06, -0.65, -1.09, -1.3, -1.44], "images_eV": [0.0, 0.74, 2.6, 3.06, 3.69, 4.19, 3.72, 3.66, 2.81], "images_cell_moment_muB": [1.0, 1.0, 1.0, 1.0, 1.0, 1.0, 1.0, 1.0, 1.0]}, {"minimum_eV": 2.81, "height_A": -1.44, "nearest_neighbours_A": {"Mo": [2.22, 2.72, 2.77], "S": [2.23, 2.25, 2.57]}}, {"hop": "climbed", "top_eV": 3.15, "images_height_A": [-1.44, -1.78, -1.83, -1.81, -1.68, -1.67, -2.28, -2.64], "images_eV": [2.81, 3.15, 2.8, 2.87, 2.66, 2.48, 2.77, 2.13], "images_cell_moment_muB": [1.0, 1.0, 1.0, 1.0, 1.0, 1.0, 1.0, 1.0], "its_dips_relaxed": [{"minimum_eV": 2.75, "height_A": -1.79, "nearest_neighbours_A": {"S": [2.2, 2.23, 2.23], "Mo": [2.27]}}, {"minimum_eV": 2.39, "height_A": -1.43, "nearest_neighbours_A": {"S": [2.22, 2.22, 2.5], "Mo": [2.26, 2.94, 2.94]}}]}, {"minimum_eV": 2.13, "height_A": -2.64, "nearest_neighbours_A": {"S": [2.2, 2.21, 2.28], "Mo": [2.66]}}], "crosses_this_far_from_the_axis_A": 1.3, "higher_paths_tops_eV": [4.29, 4.41]}, "structures": {"about": "Cartesian positions in Å, from r²SCAN+rVV10, of the guest and of 24 of the sheet's atoms about its way.", "cell": [[14.276, 8.242, 0.0], [-14.276, 8.242, 0.0], [0.0, 0.0, 17.0]], "empty": ["Mo 3.14 -1.81 -0.03", "Mo 1.53 0.89 -0.08", "S 3.08 0.00 1.52", "S 3.16 0.02 -1.60", "Mo 4.74 0.92 0.00", "Mo -1.53 0.89 -0.08", "S 0.00 0.00 -1.65", "Mo -3.16 3.65 0.00", "S -1.54 2.67 1.52", "S -1.60 2.73 -1.60", "Mo 0.00 3.63 -0.03", "S 1.54 2.66 1.52", "S 1.60 2.73 -1.60", "S 0.00 5.45 1.55", "S 0.00 5.50 -1.55", "Mo 3.16 3.65 0.00", "Mo -3.14 -1.81 -0.03", "S -1.54 -2.66 1.52", "S -1.56 -2.75 -1.60", "Mo 0.00 -1.77 -0.08", "S 1.54 -2.66 1.52", "S 1.56 -2.75 -1.60", "S -3.08 0.00 1.52", "S -3.16 0.02 -1.60"], "landing_from_above": ["Ir 0.06 0.04 1.74", "Mo 3.17 -1.84 -0.02", "Mo 1.58 0.91 -0.06", "S 3.12 -0.03 1.53", "S 3.19 -0.01 -1.59", "Mo 4.75 0.91 0.00", "Mo -1.60 0.95 -0.04", "S -0.01 -0.01 -1.58", "Mo -3.18 3.67 -0.01", "S -1.58 2.73 1.53", "S -1.60 2.77 -1.59", "Mo -0.01 3.67 -0.02", "S 1.54 2.71 1.53", "S 1.59 2.77 -1.58", "S -0.01 5.49 1.55", "S 0.00 5.51 -1.56", "Mo 3.16 3.66 0.00", "Mo -3.15 -1.82 0.00", "S -1.55 -2.71 1.55", "S -1.59 -2.76 -1.58", "Mo 0.02 -1.86 -0.04", "S 1.58 -2.73 1.53", "S 1.60 -2.77 -1.59", "S -3.12 0.02 1.55", "S -3.18 0.01 -1.58"], "landing_from_below": ["Ir 1.71 0.99 -2.77", "Mo 3.15 -1.86 -0.05", "Mo 1.52 0.88 -0.12", "S 3.05 -0.01 1.46", "S 3.31 -0.12 -1.73", "Mo 4.74 0.91 -0.03", "Mo -1.53 0.93 -0.10", "S -0.04 -0.02 -1.72", "Mo -3.17 3.65 0.01", "S -1.54 2.67 1.52", "S -1.63 2.76 -1.61", "Mo -0.04 3.65 -0.05", "S 1.52 2.64 1.46", "S 1.55 2.93 -1.73", "S 0.00 5.46 1.56", "S -0.03 5.54 -1.55", "Mo 3.16 3.65 -0.03", "Mo -3.13 -1.81 -0.03", "S -1.52 -2.65 1.51", "S -1.56 -2.77 -1.59", "Mo 0.04 -1.79 -0.10", "S 1.55 -2.67 1.52", "S 1.58 -2.79 -1.61", "S -3.06 0.01 1.51", "S -3.18 0.03 -1.59"], "top_of_the_path": ["Ir 0.60 1.26 -0.78", "Mo 3.23 -1.88 -0.01", "Mo 2.81 1.49 0.04", "S 3.37 -0.11 1.64", "S 3.45 -0.11 -1.59", "Mo 5.12 0.62 0.06", "Mo -1.86 0.69 -0.28", "S -0.42 -0.24 -2.03", "Mo -3.18 3.60 -0.05", "S -1.56 2.55 1.37", "S -1.65 2.74 -1.69", "Mo -0.05 3.79 -0.12", "S 1.47 2.87 1.49", "S 1.63 3.12 -1.71", "S -0.05 5.52 1.55", "S -0.03 5.66 -1.59", "Mo 3.12 3.99 0.04", "Mo -3.28 -1.87 -0.09", "S -1.61 -2.62 1.46", "S -1.70 -2.84 -1.67", "Mo -0.16 -1.77 -0.24", "S 1.45 -2.55 1.46", "S 1.60 -2.71 -1.60", "S -3.20 -0.08 1.48", "S -3.47 -0.10 -1.74"]}, "run_times": ["relaxation with r²SCAN+rVV10 in our DFT code (3 atoms): 6 s on 8 vCPUs (AMD EPYC).", "starting structures, relaxed by the learned potential PET-MAD-S 1.6 (80 atoms): 50 s on 4 vCPUs (AMD EPYC).", "r²SCAN+rVV10 relaxations in our DFT code, with searches for lower electronic states, 32 runs (80 to 81 atoms): 90 to 978 s each on 16 vCPUs (AMD EPYC, Intel Xeon).", "a search for resting places and paths, by the learned potential PET-MAD-S 1.6 (81 atoms): 1,276 s on 8 vCPUs (AMD EPYC).", "r²SCAN+rVV10 climbing elastic band in our DFT code, with a search for lower electronic states at its top, 9 runs (81 atoms): 1,680 to 3,844 s each on 16 vCPUs (AMD EPYC).", "single points in our DFT code, with searches for lower electronic states, by r²SCAN+rVV10, rev-vdW-DF2, RPBE, 5 runs (1 to 81 atoms): 139 to 1,210 s each on 16 vCPUs (AMD EPYC).", "HSE06+rVV10 single point in our DFT code, started from r²SCAN+rVV10's, with searches for lower electronic states, 5 runs (1 to 81 atoms): 32 to 61 s each on one H200.", "single points in our DFT code, with searches for lower electronic states, by r²SCAN+rVV10 (80 atoms): 413 s on 16 vCPUs (AMD EPYC).", "r²SCAN+rVV10 relaxation of the solid metal in our DFT code (1 atoms): 9 s on 8 vCPUs (AMD EPYC)."]}